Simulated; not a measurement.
{"formula": "Sr2CrMoO6", "space_group": "C2/m", "property": "Raman spectrum", "method": {"name": "harmonic modes at Γ, from force constants by displacements in r²SCAN+U", "program": "The DFT code, with our own scripts for the modes and their symmetries", "known_error": "In our tests on 11 magnets with a gap, ten of them with a U, half of 62 measured Raman lines were met within 1.2%, and nine in ten within 3.8%."}, "notes": ["Only a few kinds of bond are examined in naming a mode's motion, so it may also stretch others.", "Scattering by magnons is left out.", "The remaining notes are on the crystal's structure and ground state.", "The gap in r²SCAN+U may be too narrow, but a U on Mo or W can also open a gap in a crystal that is really a metal.", "r²SCAN+U can choose the wrong magnetic order, or give one to a crystal that really has none.", "With a U, an order of the d orbitals can distort a crystal far more than it really does."], "caution": "Some of these results are doubtful; see the notes after them.", "structure": {"cell": {"a": 9.513, "b": 5.594, "c": 5.608, "beta": 126.12}, "sites": [["Sr", "4i", 0.2501, 0, 0.7479], ["Cr", "2a", 0, 0, 0], ["Mo", "2d", 0, 0.5, 0.5], ["O", "4i", 0.2541, 0, 0.2198], ["O", "8j", 0.0184, 0.2486, 0.2666]], "relaxed_in": "r²SCAN+U (U = 1 eV on Cr and 2.7 eV on Mo)", "starting_structure": "a calculated one from the Open Quantum Materials Database"}, "values": {"lines_allowed_by_symmetry": 12, "strongest_line_cm-1": null, "strongest_line_percent_of_area": null, "strongest_line_efficiency_1e-9_per_cm_per_sr": null, "total_efficiency_1e-9_per_cm_per_sr": null, "lines": [{"frequency_cm-1": 35, "symmetry": "Bg", "kinetic_energy_and_motion": "O 100%"}, {"frequency_cm-1": 43, "symmetry": "Bg", "kinetic_energy_and_motion": "O 100%"}, {"frequency_cm-1": 114, "symmetry": "Ag", "kinetic_energy_and_motion": "O 84%, Sr 16%"}, {"frequency_cm-1": 136, "symmetry": "Bg", "kinetic_energy_and_motion": "Sr 100%"}, {"frequency_cm-1": 138, "symmetry": "Ag", "kinetic_energy_and_motion": "Sr 100%"}, {"frequency_cm-1": 149, "symmetry": "Ag", "kinetic_energy_and_motion": "Sr 83%, O 17%"}, {"frequency_cm-1": 387, "symmetry": "Ag", "kinetic_energy_and_motion": "O 100%"}, {"frequency_cm-1": 396, "symmetry": "Bg", "kinetic_energy_and_motion": "O 100%"}, {"frequency_cm-1": 403, "symmetry": "Ag", "kinetic_energy_and_motion": "O 100%"}, {"frequency_cm-1": 631, "symmetry": "Bg", "kinetic_energy_and_motion": "O 100%; stretches Mo–O and Cr–O"}, {"frequency_cm-1": 633, "symmetry": "Ag", "kinetic_energy_and_motion": "O 100%; stretches Mo–O and Cr–O"}, {"frequency_cm-1": 823, "symmetry": "Ag", "kinetic_energy_and_motion": "O 100%; stretches Mo–O and Cr–O"}], "optical_modes_by_where_symmetry_allows_them": {"Raman": "7Ag + 5Bg", "infrared": "6Au + 9Bu"}}, "ground_state": {"method": "r²SCAN+U", "program": "dft", "energy_above_hull_meV_per_atom": 0, "magnetic_order": "antiferromagnetic"}, "notes_on_the_results": {"notes": ["Those differ slightly, which adds to the error of any difference between the runs, and can by itself fail a check.", "The lines' areas aren't calculated. The DFT code gives a magnet's only in a GGA, and in PBEsol without a U this one has no gap, or almost none.", "A separate calculation of its harmonic spectrum, by frozen waves, found no imaginary mode at its own wavevectors.", "The remaining notes are on the crystal's structure and ground state.", "The crystal's relaxation began in space group Fm-3m with 10 atoms in the primitive cell, and didn't keep that symmetry."]}, "run_times": {"this_property": ["r²SCAN+U finite-difference Γ-point phonons with their ground state (20 atoms, 150 k-points, spin-polarised): 8.5 min on 16 vCPUs (AMD EPYC).", "r²SCAN+U finite-difference Γ-point phonons with their ground state (20 atoms, 640 k-points, spin-polarised): 2.0 h on 16 vCPUs (AMD EPYC).", "PBEsol single point (20 atoms, 36 k-points, spin-polarised): 11 s on 4 vCPUs (AMD EPYC).", "Together these used 34 vCPU-hours."]}}